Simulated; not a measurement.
{"formula": "Sr3TaN3", "space_group": "P6_3/m", "property": "orbital make-up of the electronic states", "method": {"name": "r²SCAN, with Löwdin's projections of the states", "program": "our DFT code", "known_error": "In our tests on 61 crystals, our DFT code and VASP agreed within 0.05 eV on a centre and 1 point on a share nine times in ten, but another choice of orbitals often changes a share by 10 to 60% of itself, and typically moves a centre by 0.1 eV, or by 0.3 for an early metal's d and 0.7 for a metal's p."}, "notes": ["Our DFT code projects the states on free atoms' orbitals, made orthogonal by Löwdin's method, and our own script averages over energy, so counts and shares are approximate.", "A shell's centre is the mean energy of the middle 80% of its filled states, over all its element's atoms, and its marks are the means around their 10% and 90% points. Its count includes its share of the bonds, so a formally empty shell has one too.", "What a shell has below the lowest energy that is counted, as in the 2s bands of N, O and F, is left out, so its count can be short.", "Energies are from the valence-band top, and states are counted down to −12 eV. A shell may have gaps between its marks, so its centre is a mean and needn't be a level. Weight in a distant band can pull a mark far out, and the centre too.", "The shares of the highest filled and the lowest empty state are means over any states that are degenerate with them. Those within 0.3 eV can differ, since a flatter band nearby can outweigh that state.", "The rest of the states lies in shells that aren't named, such as most elements' outer s, or in no orbital, as between the atoms. Most metals' empty p shells aren't projected on, so their neighbours' counts and shares take in part of that weight.", "The empty d shell of Sr is projected on for the shares, and not for the counts.", "The d shell of Sr is wide enough to take in part of the neighbours' states, so its weight in the filled states can be too high.", "These states are calculated without spin–orbit coupling, which would split Ta 5d.", "The remaining notes are on the crystal's structure and ground state.", "The gap in r²SCAN is typically 20 to 30% too narrow, by our tests."], "structure": {"cell": {"a": 7.901, "c": 5.482}, "sites": [["Sr", "6h", 0.357, 0.1147, 0.25], ["Ta", "2c", "1/3", "2/3", 0.25], ["N", "6h", 0.1328, 0.74, 0.25]], "relaxed_in": "r²SCAN", "starting_structure": "a calculated one from the Alexandria database"}, "values": {"filled_shells": {"Ta 5d": {"electrons_per_atom": 3.3, "centre_eV": -2.18, "lower_mark_eV": -3.4, "upper_mark_eV": -0.2}, "N 2p": {"electrons_per_atom": 4.5, "centre_eV": -2.23, "lower_mark_eV": -3.3, "upper_mark_eV": -1.3}}, "shares_within_0.3_eV_of_the_valence_band_top_percent": {"Ta 5d": 51, "Sr 4d": 27, "N 2p": 4, "the rest": 18}, "shares_within_0.3_eV_of_the_conduction_band_bottom_percent": {"Sr 4d": 62, "N 2p": 11, "Ta 5d": 8, "the rest": 19}, "shares_of_the_highest_filled_state_percent": {"Ta 5d": 54, "Sr 4d": 27, "N 2p": 3, "the rest": 16}, "shares_of_the_lowest_empty_state_percent": {"Sr 4d": 60, "N 2p": 14, "Ta 5d": 3, "the rest": 22}}, "ground_state": {"method": "r²SCAN", "program": "our DFT code", "energy_above_hull_meV_per_atom": 92, "magnetic_order": "none"}, "run_times": {"this_property": ["Our DFT code, r²SCAN single point with density of states, 2 runs (14 atoms, 80 k-points, 640-point k-mesh for the density of states): 13 to 14 s each on 16 vCPUs (AMD EPYC).", "Of these, the runs added for the analysis of the shells (methods run: r²SCAN) used 3.5 vCPU-minutes.", "Of these, the runs added for the analysis of the band edges (methods run: r²SCAN) used 3.7 vCPU-minutes.", "A calculation may also rest on runs that weren't added for it."]}}